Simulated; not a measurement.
{"formula": "SrIn", "space_group": "Fdd2", "property": "surface energy and work function", "of": {"face": "(1 1 1)", "terminations": ["Sr, with Sr at 0.16 Å and 2 In at 0.25 Å beneath it as cut", "In, with Sr at 0.39 Å and In at 0.54 Å beneath it as cut"]}, "method": {"name": "r²SCAN on a slab", "program": "dft", "known_error": "In our r²SCAN tests, work functions were 0.2 eV too low on average and up to 0.7 (37 faces of 16 crystals), and five elements' mean surface energies within 21% of measurement; compounds' are untested."}, "notes": ["The surface stress is rough: in our test on one face of a metal, it went from 0.8 to 1.9 N/m with the mesh and the thickness.", "The slab's two sides differ, so its energy and stress are their means, and any pair of numbers is in the order of the terminations.", "The slab is bare and stoichiometric. A learned potential (PET-OMat) chose its cut and starting positions, from which r²SCAN relaxed it, with its middle held. A reconstruction may have been missed, and no other thickness was tried."], "caution": "The crystal's structure or ground state is in some doubt; see the notes after the results.", "values": {"mean_surface_energy_J_per_m2": 0.58, "work_function_eV": [3.0, 2.99], "mean_tensile_surface_stress_averaged_over_directions_N_per_m": 0.5, "outer_atoms_move_out_from_slab_middle_A": [{"Sr": -0.01}, {"In": -0.32}]}, "structure": {"cell": {"a": 10.087, "b": 25.97, "c": 8.411}, "sites": [["Sr", "16b", 0.101, 0.0701, 0], ["Sr", "16b", 0.1047, 0.3266, 0.7647], ["In", "16b", 0.1193, 0.2129, 0.962], ["In", "16b", 0.1247, 0.4648, 0.8014]], "relaxed_in": "r²SCAN", "starting_structure": "a calculated one from the Materials Project", "slab": {"atoms": 32, "thickness_A": 12.5, "surface_cell": {"a": 6.57, "b": 13.65, "gamma": 101.4}}}, "ground_state": {"method": "r²SCAN", "program": "dft", "energy_above_hull_meV_per_atom": 0, "magnetic_order": "none"}, "notes_on_the_results": {"notes": ["The cut breaks 13.7 Sr–In (3.35 to 3.74 Å), 6.8 Sr–Sr (4.06 to 4.35 Å) and 3.4 In–In (3.11 to 3.45 Å) bonds per nm², for the two new faces together.", "Another cut of this face gives 0.62 J/m², as the mean of its two sides.", "The remaining notes are on the crystal's structure and ground state.", "The ground state's bands, in r²SCAN, touch or overlap only slightly, and that functional can close a real gap."]}, "run_times": {"this_property": ["The learned potential PET-OMat, first guess at the structure, which DFT may not use (16 atoms): 9 s on 4 vCPUs (AMD EPYC).", "The learned potential PET-OMat, screening and relaxations of candidate slabs, 3 runs (at most 112 atoms): from 2.3 min (1 face) to 3.0 min (13 faces) on 16 vCPUs, summing to 7.7 min.", "r²SCAN relaxation in a fixed cell, 5 runs (cell with vacuum): from 32 s (16 atoms, 36 k-points, 4 steps) to 4.0 min (48 atoms, 18 k-points, 8 steps) on 16 vCPUs (AMD EPYC), summing to 13 min.", "r²SCAN single point, 9 runs: from 30 s (16 atoms, 81 k-points, cell with vacuum) to 3.9 min (64 atoms, 20 k-points, cell with vacuum) on 16 vCPUs (AMD EPYC), summing to 17 min.", "Together these used 10 vCPU-hours.", "These runs were for 5 cuts of its faces together."]}}